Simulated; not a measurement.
{"formula": "Mn3Ta2O8", "space_group": "I4_1/a", "property": "relaxed structure and ground state", "method": {"name": "PBE", "program": "VASP 6.6.1", "in_general": "The crystal is relaxed with density functional theory in VASP, a plane-wave PAW code, using PBE, a GGA functional, with spin. DFT starts from a learned potential's guess (PET-MAD or PET-OMat) where that lies near the starting structure, and from the starting structure too where the guess goes far. A few collinear magnetic orders are tried wherever a moment survives, and the relaxation keeps the starting symmetry unless such an order lowers it. All this is at 0 K, for perfectly ordered crystals, without zero-point energy, spin–orbit coupling, a Hubbard U or long-range dispersion forces. VASP gives the energies, forces and stresses, and our own optimiser moves the atoms and the cell, with the stress corrected for the finite cutoff."}, "structure": {"origin_choice": 2, "cell": {"a": 11.335, "c": 9.86}, "sites": [["Mn", "4a", 0, 0.25, 0.125], ["Mn", "4b", 0, 0.25, 0.625], ["Mn", "16f", 0.1075, 0.0436, 0.4085], ["Ta", "16f", 0.074, 0.0524, 0.869], ["O", "16f", 0.0372, 0.3963, 0.0221], ["O", "16f", 0.051, 0.3756, 0.4727], ["O", "16f", 0.0702, 0.4497, 0.7568], ["O", "16f", 0.169, 0.458, 0.2517]], "relaxed_in": "PBE", "starting_structure": "a measured one from the Crystallography Open Database", "before_relaxation": {"space_group": "I4_1/a", "origin_choice": 2, "cell": {"a": 11.213, "c": 9.772}, "sites": [["Mn", "4a", 0, 0.25, 0.125], ["Mn", "4b", 0, 0.25, 0.625], ["Mn", "16f", 0.1206, 0.0479, 0.4031], ["Ta", "16f", 0.0776, 0.0562, 0.8703], ["O", "16f", 0.0371, 0.3971, 0.0187], ["O", "16f", 0.0491, 0.379, 0.4598], ["O", "16f", 0.0589, 0.4478, 0.7507], ["O", "16f", 0.1828, 0.4632, 0.2421]]}}, "values": {"volume_Å3_per_atom": 12.18, "density_g_per_cm3": 6.87, "formation_energy_eV_per_atom": -2.153, "band_gap_eV": 1.61, "least_direct_gap_eV": 1.63, "magnetic_order": "antiferromagnetic", "net_spin_moment_μB_per_formula_unit": 0.0, "largest_atomic_spin_moment_μB": 4.09}, "measured": ["Measured at 100 K: a = 11.213 Å and c = 9.772 Å (Rickert et al., Inorganic Chemistry, 2015; COD 4343261). The relaxed volume is 3.1% larger. In the measured cell, the relaxed fractional coordinates put every atom within 0.19 Å of its measured place."], "notes_on_the_results": {"notes": ["Relaxed Mn₃Ta₂O₈: space group I4_1/a, 52 atoms in the primitive cell, 12.18 Å³ per atom, 6.87 g/cm³", "Neighbours: Mn1 has 4 O at 1.99 Å [MnO₄ tetrahedron, angles 105 to 119°]. Mn2 has 8 O (4 at 2.15 and 4 at 2.73 Å). Mn3 has 6 O (4 at 1.99 to 2.33 and 2 at 2.65 to 2.67 Å) [1 more O at 2.99 Å]. Ta has 6 O at 1.93 to 2.11 Å [TaO₆ octahedron, angles 75 to 106°]. O1 has 2 Mn at 1.99 and 2.65 Å and 2 Ta at 2.05 and 2.11 Å. O2 has 1 Ta at 1.98 Å and 3 Mn (1 at 2.11, 1 at 2.15 and 1 at 2.33 Å). O3 has 1 Ta at 1.97 Å and 3 Mn (1 at 1.99, 1 at 2.04 and 1 at 2.73 Å). O4 has 2 Ta at 1.93 and 2.01 Å (154° apart) and 1 Mn at 2.67 Å. The shortest Mn–Mn distance is 3.19 Å, Ta–Ta 3.30 Å and Mn–Ta 3.35 Å.", "Formation energy: −2.153 eV per atom, from α-Mn (space group I-43m, taken as ferrimagnetic, unlike the real metal), bcc Ta (space group Im-3m) and O₂ molecules.", "Magnetism: antiferromagnetic, with no net moment. Spins are opposed in all of the Mn3–Mn3 pairs at 3.19 Å and in all of the Mn2–Mn3 pairs at 3.39 Å. The moments within atomic spheres, whose radii are about 0.4 of each atom's shortest bond and so grow with it, are Mn1 ±3.75, Mn2 ±4.09, Mn3 ±3.86, O1 ±0.05 μB. A doubled cell would be over our limit of 80 atoms, so spins that are one cell apart were parallel in every start.", "This is the lowest state found from eight collinear starts. On the structure relaxed from parallel spins, rougher runs with fewer k-points give the states these energies in meV per Mn, by the share of pairs that are opposed: this order (all of Mn3–Mn3 at 3.28 Å, all of Mn2–Mn3 at 3.42 Å and none of Mn1–Mn3 at 3.83 Å), −65; all of Mn3–Mn3 at 3.28 Å, all of Mn2–Mn3 at 3.42 Å and all of Mn1–Mn3 at 3.83 Å, −64; all of Mn3–Mn3 at 3.28 Å, none of Mn2–Mn3 at 3.42 Å and none of Mn1–Mn3 at 3.83 Å, −56; parallel, 0. With each relaxed and with the full k-points, this state lies 69 meV per Mn below parallel spins. The list leaves out further states, from −56 up.", "Band gap (PBE): 1.61 eV, indirect, from the zone-boundary point k = (0.5, 0.5, 0.5) to Γ. The least direct gap is 1.63 eV, at Γ. Here k is in the reciprocal axes of the conventional cell."]}, "run_times": {"this_calculation": ["The learned potential PET-OMat, first guess at the structure, which DFT may not use (52 atoms): 11 s on 4 vCPUs (Intel Xeon).", "VASP, PBE single point, 11 runs (52 atoms, spin-polarised): from 4.7 min to 26 min (both of those: 2×2×2 k-mesh, light settings) on 32 vCPUs, summing to 1.9 h.", "The learned potential PET-OMat, finite-difference Hessian to precondition DFT's relaxation, 2 runs (52 atoms): 16 to 22 s each on 4 vCPUs (AMD EPYC).", "VASP, PBE relaxation, 2 runs (52 atoms, 2×2×2 k-mesh, spin-polarised): 31 min (3 steps) and 1.7 h (4 steps) on 32 vCPUs (AMD EPYC).", "VASP, PBE single point with band energies (52 atoms, 32 k-points, bands at 57 k-points, spin-polarised): 1.7 h on 32 vCPUs (Intel Xeon).", "Together these used 187 vCPU-hours."]}}